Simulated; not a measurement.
{"material": "amorphous Ta₆₉Si₂₃Al₈ oxide", "family": "amorphous high-κ oxides", "design": {"base": "Ta", "second": "Si", "second_percent": 23, "third": "Al", "third_percent": 8, "fourth": null, "fourth_percent": 0, "nitrogen": 0}, "nominal_atomic_percent": {"Al": 2.42, "O": 69.74, "Si": 6.96, "Ta": 20.88}, "method": "One cell of this glass, which learned potentials quenched from the melt and DFT then relaxed. One cell's values scatter about the glass's. Springs kept the hot anions from pairing. So fast a quench leaves more disorder than a real glass has, and the composition may really crystallise or unmix. VASP then calculated the cells in r²SCAN+rVV10 at one k-point, without spin. A cell counts as relaxed if no force is over 0.15 eV/Å. A learned potential proposes how the ions follow a strain or a field, and directions in which it slides are pinned. That can leave one cell's modulus a fifth too high. The moduli are Voigt's averages, an upper bound. Neighbours are counted within 1.32 times the cation's usual distance to its three nearest anions, and their means are over the cations. The mean bond length averages each kind of bond's median. The formation energy is from the elements' crystals and molecules, whose runs had their own cutoff and k-meshes, with no correction. The electrons' responses are plain r²SCAN's. The spectrum is of independent electrons on a finer mesh, with the empty bands raised by HSE06's shift. Tauc's line is fitted where α is 30,000 to 200,000 per cm, and no gap is given where it ends well below the cells' lowest transitions. The index is at 633 nm, from ε∞ in a finite field, with that spectrum's dispersion.", "check_against_measurements": {"summary": "Against measurements on dense films and bulk glasses of oxides and oxynitrides, this method's mean error, and its root-mean-square error in a change, were: density 1% low and 5% (45 cases); Young's modulus 18% low and 21% (29 cases); index 1% high and 3% (34 cases); dielectric constant κ 3% low and 37% (76 cases); Tauc gap 13% low and 23% (31 cases, and 1 with no value). Over amorphous materials of all sorts, they were 1% high and 2% for 50 bond lengths, and 1% high and 13% for 53 coordination numbers. No formation energy or thermal conductivity was compared.", "properties": {"density": {"bar": "met", "least_change_taken_as_resolved": "12%"}, "Young's modulus": {"bar": "missed, with an error in a change of 21% (23% among films), against a bar of 11% and 64% for predicting no change", "least_change_taken_as_resolved": "26%"}, "refractive index": {"bar": "missed, with an error in a change of 4.1% among films, against a bar of 3.5% and 19% for predicting no change", "least_change_taken_as_resolved": "7%"}, "dielectric constant κ": {"bar": "missed, with an error in a change of 37% (45% among films), against a bar of 15% and 90% for predicting no change", "least_change_taken_as_resolved": "57%"}, "Tauc gap": {"bar": "missed, with an error in a change of 23%, against a bar of 9% and 39% for predicting no change", "least_change_taken_as_resolved": "26%"}, "mean bond length": {"bar": "missed, with an error in a change of 2.7% among films, against a bar of 2% and 22% for predicting no change", "least_change_taken_as_resolved": "4%"}, "mean coordination number": {"bar": "missed, with an error in a change of 13% (15% among films), against a bar of 10% and 69% for predicting no change", "least_change_taken_as_resolved": "17%"}}}, "atoms_in_the_cell": {"Al": 3, "O": 71, "Si": 7, "Ta": 21}, "density_g_per_cm3": 5.892, "youngs_modulus_gpa": 89.734, "mean_coordination": 5.097, "mean_bond_length_angstrom": 1.874, "formation_energy_ev_per_atom": -3.007, "static_dielectric_constant": 12.094, "refractive_index": 1.897, "tauc_gap_ev": 4.746, "bulk_modulus_gpa": 57.159, "shear_modulus_gpa": 36.231, "electronic_dielectric_constant": 3.476, "hse06_gap_between_levels_at_gamma_ev": 4.858, "failures": [], "structure_from_the_learned_potential": {"cubic_cell_side_angstrom": 11.416, "positions_angstrom": {"Al": [[0.569, 2.914, 2.759], [6.097, 6.009, 2.558], [5.088, 9.773, 10.755]], "O": [[1.075, 1.593, 3.851], [0.413, 10.536, 2.486], [8.303, 6.369, 10.19], [6.926, 8.27, 4.163], [1.299, 4.565, 9.494], [4.686, 4.633, 10.088], [7.504, 6.581, 6.16], [9.965, 0.124, 7.905], [4.689, 7.149, 2.877], [6.455, 10.435, 9.714], [8.786, 4.362, 5.377], [4.712, 0.289, 10.743], [1.991, 7.064, 2.805], [6.367, 5.535, 0.76], [5.798, 2.057, 8.594], [9.349, 9.317, 5.178], [4.198, 0.521, 3.129], [10.488, 5.719, 8.658], [6.751, 7.665, 1.83], [6.485, 0.841, 1.071], [5.201, 9.678, 4.786], [4.69, 7.075, 5.552], [5.105, 9.93, 1.166], [10.5, 2.052, 5.844], [4.905, 0.924, 5.495], [9.058, 1.967, 0.984], [9.378, 3.222, 8.103], [2.876, 5.331, 4.798], [9.476, 8.509, 2.599], [4.263, 5.774, 7.613], [1.047, 7.28, 9.729], [7.38, 10.207, 2.506], [5.958, 8.905, 7.485], [8.382, 9.345, 8.027], [10.417, 3.362, 3.375], [1.891, 10.381, 4.475], [5.772, 8.074, 10.524], [9.127, 3.769, 10.619], [10.775, 1.709, 10.178], [2.531, 0.318, 0.856], [6.814, 11.359, 7.351], [8.344, 8.716, 0.243], [0.919, 2.421, 7.948], [7.036, 4.682, 8.526], [2.096, 2.141, 10.221], [3.364, 3.308, 8.215], [3.503, 9.406, 3.052], [0.033, 10.863, 5.963], [7.835, 1.849, 5.873], [4.161, 2.524, 1.066], [0.648, 10.665, 10.659], [9.592, 6.735, 4.569], [2.361, 8.142, 6.045], [6.232, 2.933, 11.076], [3.291, 5.334, 0.796], [0.387, 2.013, 1.261], [1.771, 4.146, 2.67], [4.862, 4.658, 2.599], [5.588, 3.461, 6.529], [7.74, 2.17, 3.315], [8.221, 1.258, 10.061], [7.32, 5.57, 3.661], [9.711, 0.642, 3.704], [1.684, 9.724, 8.476], [1.454, 6.002, 7.388], [1.507, 8.752, 0.886], [9.339, 10.884, 1.243], [0.179, 8.445, 4.073], [11.156, 8.682, 7.274], [3.088, 10.866, 6.543], [3.432, 9.267, 10.382]], "Si": [[6.896, 10.017, 8.216], [8.283, 5.823, 4.896], [9.995, 8.217, 4.097], [8.63, 9.488, 1.648], [1.963, 3.177, 8.963], [9.351, 2.152, 10.833], [0.69, 5.943, 8.837]], "Ta": [[8.817, 4.855, 9.143], [1.573, 9.732, 6.652], [6.226, 7.948, 5.846], [10.558, 1.893, 7.681], [0.088, 0.083, 4.039], [6.336, 1.318, 10.278], [2.988, 6.351, 6.293], [5.105, 4.222, 8.221], [3.808, 10.917, 4.713], [8.111, 0.753, 2.087], [1.016, 1.022, 11.273], [1.641, 9.027, 10.379], [1.633, 8.944, 2.781], [6.191, 1.631, 6.619], [9.85, 9.852, 6.937], [4.328, 0.681, 1.263], [3.023, 5.483, 2.729], [4.851, 4.269, 0.501], [9.131, 2.695, 4.542], [7.136, 7.269, 11.37], [5.5, 8.893, 2.825]]}}, "structure_relaxed_by_dft": {"cubic_cell_side_angstrom": 11.368, "positions_angstrom": {"Al": [[0.543, 2.929, 2.729], [6.1, 5.982, 2.529], [5.069, 9.73, 10.713]], "O": [[1.053, 1.619, 3.826], [0.399, 10.529, 2.472], [8.319, 6.342, 10.155], [6.91, 8.221, 4.153], [1.285, 4.483, 9.463], [4.622, 4.595, 10.044], [7.458, 6.562, 6.164], [9.88, 0.101, 7.899], [4.683, 7.112, 2.831], [6.455, 10.403, 9.713], [8.76, 4.36, 5.404], [4.673, 0.287, 10.677], [2.005, 7.06, 2.878], [6.35, 5.521, 0.746], [5.772, 2.085, 8.569], [9.27, 9.33, 5.128], [4.165, 0.535, 3.129], [10.468, 5.688, 8.584], [6.76, 7.644, 1.819], [6.45, 0.845, 1.046], [5.238, 9.672, 4.796], [4.663, 7.088, 5.492], [5.082, 9.897, 1.164], [10.452, 2.009, 5.782], [4.864, 0.955, 5.493], [9.039, 1.974, 0.982], [9.328, 3.186, 8.066], [2.924, 5.234, 4.781], [9.448, 8.468, 2.564], [4.283, 5.801, 7.586], [1.051, 7.193, 9.726], [7.354, 10.171, 2.481], [5.852, 8.88, 7.506], [8.301, 9.261, 7.98], [10.344, 3.384, 3.333], [1.872, 10.373, 4.449], [5.747, 8.037, 10.458], [9.126, 3.769, 10.568], [10.739, 1.682, 10.114], [2.512, 0.266, 0.861], [6.77, 11.315, 7.331], [8.307, 8.708, 0.203], [0.925, 2.353, 7.877], [6.998, 4.675, 8.51], [2.114, 2.055, 10.142], [3.347, 3.296, 8.125], [3.524, 9.37, 3.105], [0.024, 10.832, 5.968], [7.827, 1.829, 5.858], [4.111, 2.5, 1.045], [0.622, 10.574, 10.6], [9.551, 6.734, 4.576], [2.323, 8.077, 5.966], [6.236, 2.96, 11.044], [3.279, 5.334, 0.8], [0.411, 2.036, 1.229], [1.733, 4.166, 2.652], [4.864, 4.619, 2.586], [5.587, 3.482, 6.479], [7.672, 2.203, 3.289], [8.186, 1.255, 10.017], [7.311, 5.542, 3.647], [9.634, 0.664, 3.651], [1.684, 9.604, 8.441], [1.479, 5.94, 7.365], [1.529, 8.708, 0.921], [9.324, 10.855, 1.221], [0.162, 8.476, 4.092], [11.084, 8.62, 7.223], [3.073, 10.792, 6.536], [3.421, 9.214, 10.35]], "Si": [[6.837, 9.975, 8.201], [8.245, 5.815, 4.903], [9.932, 8.213, 4.082], [8.608, 9.458, 1.613], [1.963, 3.111, 8.898], [9.324, 2.152, 10.777], [0.71, 5.876, 8.807]], "Ta": [[8.8, 4.842, 9.08], [1.54, 9.652, 6.62], [6.19, 7.953, 5.853], [10.505, 1.855, 7.632], [0.068, 0.107, 4.037], [6.307, 1.32, 10.259], [2.994, 6.3, 6.253], [5.088, 4.219, 8.194], [3.808, 10.886, 4.73], [8.092, 0.765, 2.085], [1.008, 0.985, 11.219], [1.634, 8.948, 10.354], [1.635, 8.935, 2.804], [6.17, 1.658, 6.604], [9.774, 9.803, 6.909], [4.308, 0.65, 1.263], [3.023, 5.467, 2.727], [4.836, 4.23, 0.512], [9.073, 2.711, 4.515], [7.12, 7.238, 11.302], [5.504, 8.857, 2.827]]}}, "run_times": ["melt and quench on the learned potential PET-MAD-S 1.6 (with VASP's single points, to correct its pressure), 6 runs (96 to 103 atoms): 5,533 to 6,672 s each on 4 vCPUs (AMD EPYC).", "r²SCAN+rVV10 relaxation in VASP, 6 runs (96 to 103 atoms): 510 to 1,314 s each on 16 vCPUs (AMD EPYC, Intel Xeon).", "r²SCAN response to a field in VASP, 4 runs (96 to 103 atoms): 2,030 to 9,407 s each on 16 vCPUs (AMD EPYC).", "r²SCAN response to a field in VASP (again, by damped steps, as the Born charges had missed their sum rule), 2 runs (96 to 102 atoms): 2,034 to 5,039 s each on 16 vCPUs (AMD EPYC, Intel Xeon).", "r²SCAN+rVV10 force constants in VASP, 4 runs (96 to 103 atoms): 769 to 1,245 s each on 16 vCPUs (AMD EPYC).", "r²SCAN+rVV10 elastic constants in VASP, 6 runs (96 to 103 atoms): 838 to 1,380 s each on 16 vCPUs (AMD EPYC, Intel Xeon).", "HSE06 levels in VASP, 4 runs (96 to 103 atoms): 175 to 317 s each on 16 vCPUs (AMD EPYC, Intel Xeon).", "r²SCAN optical spectrum in VASP, 4 runs (96 to 103 atoms): 444 to 958 s each on 16 vCPUs (AMD EPYC, Intel Xeon)."]}